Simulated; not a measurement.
{"formula": "W2Ir3B5", "space_group": "Imm2", "property": "optical response and colour of a metal", "method": {"name": "r²SCAN", "program": "dft", "known_error": "In our tests on 21 metals, its reflectance near 633 nm missed the measured one by 4 percentage points in the median, but by 19 to 28 in copper, TiN and AuAl₂, and in an earlier test by 38 in VN."}, "notes": ["The spectrum is that of independent particles, without local fields or spin–orbit coupling. The free electrons' damping isn't calculated, but taken as 0.1 eV. The transitions between bands are smeared by 0.1 eV, and their lifetimes, which would smooth peaks and dips, are left out.", "A reflectance is a flat surface's at normal incidence, and the colour is that of its mirror reflection in daylight. They and ε are means over polarisations. The film is free-standing and has that mean ε, and the sunlight is AM1.5G. The sphere is far smaller than the wavelength, and a value for a range is a mean over photon energy.", "The lowest plasmon is taken as the first energy at which ε₁ rises through zero with an ε₂ under 2, or under 5 if that zero is sharp."], "structure": {"cell": {"a": 2.881, "b": 15.703, "c": 4.701}, "sites": [["W", "4d", 0, 0.3485, 0], ["Ir", "2a", 0, 0, 0.4978], ["Ir", "4d", 0, 0.0947, 0], ["B", "2b", 0, 0.5, 0.6553], ["B", "4d", 0, 0.2208, 0.8002], ["B", "4d", 0, 0.2215, 0.2001]], "relaxed_in": "r²SCAN", "starting_structure": "a calculated one from the Materials Project"}, "values": {"unscreened_plasma_energy_of_free_electrons_eV": 4.16, "least_unscreened_plasma_energy_over_polarisations_eV": 3.43, "polarisation_of_plasmon_and_onset": "along c", "lowest_plasmon_eV": null, "interband_onset_eV": null, "reflectance_percent": {"450 nm": 50, "550 nm": 53, "633 nm": 53, "650 nm": 54}, "permittivity_at_633_nm": {"ε1": 3.6, "ε2": 23}, "interband_ε2": {"0.5 eV": 43, "0.75 eV": 40, "1 eV": 31, "1.25 eV": 27, "1.5 eV": 31, "2 eV": 22, "3 eV": 21, "5 eV": 12}, "colour_CIELAB": {"L*": 77, "a*": 0, "b*": 1, "C*": 1}, "sunlight_absorbed_by_an_opaque_piece_percent": 44, "daylight_through_a_10_nm_film_percent": 20, "width_of_hyperbolic_range_eV": 0.0, "absorption_of_a_small_sphere_in_water_um2_per_um3": {"400 to 700 nm": 11, "700 to 1350 nm": 4.4}, "mean_interband_ε2_from_800_to_2500_nm": 33}, "ground_state": {"method": "r²SCAN", "program": "dft", "energy_above_hull_meV_per_atom": 0, "magnetic_order": "none"}, "notes_on_the_results": {"notes": ["The free electrons' plasma energy is 4.16 eV (4.3 along a, 3.4 along b and 4.6 along c). The plasmon is given for light polarised along c, where the crystal conducts best. That polarisation's ε₁ first rises through zero at 1.30 eV, but with an ε₂ of 22 that is too damped to count as a plasmon. That polarisation has no plasmon up to 24 eV.", "For light polarised along c, the ε₂ of the transitions between bands is already over 1 at 0.3 eV, the lowest energy that is looked at, so no onset is given.", "At 633 nm, by axis, ε is 11 + 24i along a, −4.6 + 31i along b and 4.4 + 15i along c. Depending on the polarisation, it reflects 52% along a, 63% along b and 45% along c, a contrast of 18 points.", "The absorption of a small sphere of it in water has no strong, clear peak between 0.5 and 5 eV, but rises to 36 μm² per μm³ by 5 eV. The sphere's plasmon needs ε₁ near −3.5 and a small ε₂.", "From 5.08 eV to 7.58 eV, ε₁ is negative for one polarisation and positive for another, and that is the widest of several such stretches. But to count as hyperbolic it has to be larger in size than ε₂ in both, and no such range is 0.05 eV wide. Within that stretch it comes nearest at 5.40 eV, where ε is −2.6 + 11i along a, −0.25 + 14i along b and 2.2 + 10i along c."]}, "run_times": {"this_property": ["r²SCAN single point with independent-particle optics (10 atoms, 560 k-points, 61 empty bands): 41 min on 4 vCPUs (AMD EPYC)."]}}